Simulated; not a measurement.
{"formula": "Cr(HSeO3)(SeO3)·2H2O", "space_group": "Pc", "property": "relaxed structure and formation energy", "method": {"name": "r²SCAN+U+rVV10 (U = 1 eV on Cr)", "program": "dft", "known_error": "On oxides and halides with a U in our tests, it missed measured formation enthalpies by 0.03 eV per atom and volumes by 2% on average. Its competing phases and elements may have used any of our builds. Put on one zero, their energies agreed within 0.13 meV per atom in nine of ten, but about one magnetic run in fifty ended in another state."}, "notes": ["A learned potential took the relaxation's first steps, and DFT finished it. No distortion of lower symmetry was looked for, except any that an order of spins or orbitals brings, so the crystal may be unstable against one.", "The hull is built from a list of measured and predicted phases of these elements, in the same method. Most of those were relaxed by a learned potential and then loosely by DFT, which in a few left the potential's cell as it was.", "The energies of the metals with a U, and of O₂, F₂ and Cl₂, each have a shift that is fitted to measured formation enthalpies.", "The formation energy leaves out zero-point energy, which matters with so much hydrogen.", "A label such as H1 counts that element's sites, in the structure's order.", "The formation energy is relative to Cr's fitted energy, H₂ molecules, trigonal Se and O₂'s fitted energy.", "Our list of phases has no other structure of this formula, so none was compared.", "In our tests on oxides, the gap in r²SCAN with a U missed measured ones by 0.5 eV on average, and was about as often too wide as too narrow.", "r²SCAN+U+rVV10 can choose the wrong magnetic order, or give one to a crystal that really has none."], "caution": "Some of these results are doubtful; see the notes after them.", "structure": {"cell": {"a": 7.322, "b": 6.557, "c": 8.83, "beta": 126.93}, "sites": [["Cr", "2a", 0, 0.2473, 0], ["H", "2a", 0.3056, 0.4779, 0.7089], ["H", "2a", 0.299, 0.4833, 0.0288], ["H", "2a", 0.498, 0.2805, 0.9903], ["H", "2a", 0.6891, 0.0219, 0.9634], ["H", "2a", 0.6883, 0.0178, 0.2843], ["Se", "2a", 0.2696, 0.0554, 0.4188], ["Se", "2a", 0.7415, 0.438, 0.587], ["O", "2a", 0.0869, 0.1477, 0.8437], ["O", "2a", 0.2035, 0.4921, 0.0721], ["O", "2a", 0.2532, 0.1, 0.2204], ["O", "2a", 0.4717, 0.4342, 0.9494], ["O", "2a", 0.5295, 0.0643, 0.0472], ["O", "2a", 0.7448, 0.3997, 0.7776], ["O", "2a", 0.7884, 0.0101, 0.9227], ["O", "2a", 0.9166, 0.3591, 0.1579]], "relaxed_in": "r²SCAN+U+rVV10 (U = 1 eV on Cr)", "before_relaxation": {"source": "a guess, made by putting other elements into another crystal's structure, and relaxing or resizing it with learned potentials", "space_group": "Pc", "cell": {"a": 7.537, "b": 6.753, "c": 9.017, "beta": 126.63}, "sites": [["Cr", "2a", 0, 0.2457, 0], ["H", "2a", 0.3085, 0.4933, 0.7192], ["H", "2a", 0.311, 0.4669, 0.0464], ["H", "2a", 0.5031, 0.2823, 0.9945], ["H", "2a", 0.6783, 0.0352, 0.9489], ["H", "2a", 0.6828, 0.003, 0.2747], ["Se", "2a", 0.2637, 0.0477, 0.4123], ["Se", "2a", 0.7495, 0.448, 0.594], ["O", "2a", 0.0898, 0.1515, 0.8498], ["O", "2a", 0.2155, 0.4749, 0.0865], ["O", "2a", 0.2288, 0.084, 0.2086], ["O", "2a", 0.4835, 0.433, 0.9638], ["O", "2a", 0.52, 0.0613, 0.0347], ["O", "2a", 0.7693, 0.4135, 0.7886], ["O", "2a", 0.7758, 0.0269, 0.9093], ["O", "2a", 0.9155, 0.3535, 0.1534]]}}, "values": {"formation_energy_eV_per_atom": -1.221, "energy_above_hull_meV_per_atom": 0, "band_gap_eV": 3.34, "gap_is_direct": false, "least_direct_gap_eV": 3.39, "density_g_per_cm3": 3.36, "volume_Å3_per_atom": 10.59, "magnetic_order": "ferromagnetic", "kind_of_order_is_decided_in_this_method": false, "net_moment_μB_per_formula_unit": 3.0, "dimensions_of_bonding": 2, "is_polar": true, "nearest_neighbours_Å": {"H–O": 0.98, "Se–O": 1.69, "Cr–O": 1.95}, "neighbours": {"Cr": "6 O at 1.95 to 2.02 Å [CrO₆ octahedron]", "H1, H4 and H5": "1 O at 0.99 Å, facing 1 O at 1.70 to 1.74 Å (O–H···O 174 to 177°)", "H2": "1 O at 0.98 Å, facing 1 O at 1.81 Å (O–H···O 173°)", "H3": "1 O at 1.05 Å, facing 1 O at 1.47 Å (O–H···O 179°)", "Se1 and Se2": "3 O at 1.69 to 1.79 Å [SeO₃ trigonal pyramid]", "O1, O3, O6 and O8": "1 Se at 1.69 to 1.71 Å and 1 Cr at 1.95 to 1.98 Å (Se–O–Cr 120 to 123°)", "O2 and O7": "2 H at 0.98 to 0.99 Å (107 to 108° apart) and 1 Cr at 2.00 to 2.02 Å", "O4": "1 H at 1.05 Å and 1 Se at 1.79 Å", "O5": "1 H at 1.47 Å (bonded to another atom) and 1 Se at 1.71 Å"}, "lowest_mixture_of_other_formulas": [{"formula": "Cr(Se2O5)(HSeO3)", "space_group": "P2_1/c", "share_of_atoms": 0.406, "formation_energy_eV_per_atom": -1.186, "structure_is_from": "the Materials Project"}, {"formula": "H2O", "space_group": "R-3", "share_of_atoms": 0.375, "formation_energy_eV_per_atom": -1.085, "structure_is_from": "the Materials Project"}, {"formula": "Cr(SeO3)(OH)", "space_group": "Pnma", "share_of_atoms": 0.219, "formation_energy_eV_per_atom": -1.489, "structure_is_by_analogy": true}], "energy_above_that_mixture_meV_per_atom": -6}, "notes_on_the_results": {"notes": ["The lowest orders that were compared lie within 1 meV per magnetic atom of each other, so in this method the crystal would order only below about 10 K, if at all, unless other pairs of spins couple more strongly.", "Through its 6 O, Cr shares corners with 4 Se. Through its 3 O, each Se shares corners with 2 Cr.", "The strongest bonds, judged by their lengths, form layers, and the shortest contact between those is H–O at 1.47 Å. Between atoms other than H it is O–O at 2.52 Å.", "The relaxed crystal is itself among the listed phases, one built by analogy with a form of AlH₅Se₂O₈.", "The magnetic order is undecided, since the lowest states are too close to rank with confidence.", "The gap depends on the order: in r²SCAN+U+rVV10 and on the same k-points, another state, with opposed spins and no net moment, has a gap that is 0.06 eV wider.", "Occupations of the d shells' natural orbitals, out of 1 for each spin, with U = 1 eV on Cr: Cr, majority 0.98 × 2, 0.97, 0.30, 0.28 and minority 0.24, 0.22, 0.09, 0.08, 0.07.", "The band gap is indirect, from the zone-boundary point k = (0.5, 0, 0) to a point near k = (0.26, 0, −0.11). Both edges of the gap belong to the majority spin. The least direct gap within one spin lies at a point near k = (0.29, 0, −0.08). Here k is in the reciprocal axes of the conventional cell."]}, "run_times": {"relaxation_and_ground_state": ["The learned potential PET-OMat, first guess at the structure, which DFT may not use (32 atoms): 22 s on 4 vCPUs (AMD EPYC).", "r²SCAN+U+rVV10 single point, 19 runs (spin-polarised): from 10 s (32 atoms, 24 k-points, light settings) to 38 s (128 atoms, 6 k-points, light settings) on 16 vCPUs, summing to 6.2 min.", "r²SCAN+U+rVV10 single point (32 atoms, 3×3×3 k-mesh, light settings): 30 s on 4 vCPUs (Intel Xeon).", "r²SCAN+U+rVV10 relaxation, 6 runs (spin-polarised): from 47 s (32 atoms, 24 k-points, 11 steps) to 2.1 min (64 atoms, 96 k-points, 2 steps) on 16 vCPUs (Intel Xeon), summing to 9.8 min.", "r²SCAN+U+rVV10 single point with band energies, 3 runs (32 atoms, 192 k-points, spin-polarised): from 72 s (bands at 10 k-points) to 2.8 min (bands at 78 k-points) on 16 vCPUs (Intel Xeon), summing to 5.3 min.", "Together these used 5.8 vCPU-hours."]}}